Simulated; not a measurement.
{"formula": "AgScS2", "space_group": "P-3m1", "property": "point defect", "of": {"defect": "F on S's site"}, "method": {"name": "HSE06 supercell at one k-point, with the atoms held where r²SCAN left them after a search in PBEsol, and corrected for its size", "program": "VASP 6.6.1, with our DFT code for the band gap and the permittivities, and pydefect 0.10.1 for the correction"}, "notes": ["Charges from +1 to −1 were calculated, in a supercell of 48 atoms whose images lie 9.8 Å apart. There, at one mean-value k-point, away from Γ, VASP relaxed eleven defect structures with PBEsol, and then, with r²SCAN, the best at each charge that the defect held. A relaxation stops, often at its first step in the second functional, once it is predicted to gain under 4 meV more in the first or 8 meV in the second, and that gain is counted. One that runs out of steps may have up to 50 meV left. The size correction (after Kumagai and Oba) uses a static permittivity of 15 to 30 by axis.", "Only the nearest neighbours are listed, so longer bonds may be left out.", "A shallow level's depth isn't the hybrid's own, since the model takes its mass and permittivity from the study in r²SCAN.", "The remaining notes are on the crystal's structure and ground state.", "r²SCAN puts Cu's and Ag's filled d levels too high, so such a compound's gap is typically 0.6 to 1.1 eV too narrow, and can close."], "caution": "Some of these results are doubtful; see the notes after them.", "values": {"host_band_gap_eV": 1.94, "stable_charges": [1, 0], "transition_levels": [{"charges": "+1/0", "above_valence_band_eV": 1.92, "below_conduction_band_eV": 0.01, "kind": "shallow donor"}]}, "structure": {"cell": {"a": 3.718, "c": 6.434}, "sites": [["Ag", "1a", 0, 0, 0], ["Sc", "1b", 0, 0, 0.5], ["S", "2d", "1/3", "2/3", 0.2739]], "relaxed_in": "r²SCAN", "starting_structure": "a calculated one from the Open Quantum Materials Database"}, "ground_state": {"method": "r²SCAN", "program": "our DFT code", "energy_above_hull_meV_per_atom": 0, "magnetic_order": "none"}, "notes_on_the_results": {"notes": ["VASP then ran HSE06 on three of the defect's structures and on the perfect cell, with the atoms held. Those are the states that were stable in r²SCAN or might become so, and the hybrid hasn't tested any other charge. The valence-band top is the perfect cell's highest level, moved by r²SCAN's step from its k-point to the true top, and the gap of 1.9 eV is HSE06's by our DFT code.", "As the Fermi level rises through the gap, the defect's charge goes from +1 to 0. (+1/0) is shallow: no deeper state of its electron was found, and a hydrogen-like model with a calculated band mass of 0.56 free-electron masses binds it by roughly 0.013 eV. No negative state was found to be stable in the gap (though the crossing (+1/−1) lies only 0.01 eV inside the conduction band).", "Counting from the valence-band top, the study from r²SCAN's energies, in the same gap, has (+1/−1) at 1.75 eV.", "At a charge of +1, it has 3 Sc at 2.24 Å, where S had 3 Sc at 2.59 Å and 3 Ag at 2.78 Å (of which 3 Ag are now 3.49 Å away), and lies 0.7 Å off the site.", "At a charge of −1 the extra electrons spread widely from each of the search's usual starting structures that settled in PBEsol, whose conduction band lies too low. So four distorted starting structures were relaxed again at a k-point where that band lies 0.09 eV higher. The lowest structure that kept those electrons localised was relaxed in r²SCAN at the usual k-point, and kept them there too.", "Another form of this crystal is 4 meV per atom lower, so this one may be unstable to a distortion that this supercell can't hold."], "on_the_method": {"known_error": "Twenty donors' levels were 0.13 eV from measured ones on average, but the eight deeper than 0.1 eV were 0.3 off and the worst 1.2."}}, "run_times": {"this_property": ["Our DFT code, r²SCAN single point (4 atoms, 144 k-points): 7 s on 4 vCPUs (Intel Xeon).", "Our DFT code, HSE06 single point with band energies (4 atoms, 243 k-points, bands at 3 k-points): 30 s on 16 vCPUs (Intel Xeon).", "Our DFT code, r²SCAN single point with band energies (4 atoms, 288 k-points, bands at 4 k-points): 8 s on 4 vCPUs (Intel Xeon).", "Our DFT code, r²SCAN DFPT Γ-point phonons, permittivity and Born charges with their ground state (4 atoms, 243 k-points, further k-points of its own for the field's response): 41 s on 4 vCPUs (AMD EPYC).", "Our DFT code, r²SCAN DFPT Γ-point phonons with their ground state (4 atoms, 972 k-points): 13 s on 16 vCPUs (AMD EPYC).", "pydefect, finite-size charge corrections, 13 runs: 2 s each on 4 vCPUs (AMD EPYC), summing to 26 s.", "Its runs, timed or not, include those on the perfect crystal, and the semilocal search for the defect's structures."]}}